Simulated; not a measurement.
{"formula": "AlSe", "space_group": "P6_3/mmc", "property": "spin–orbit splittings at the band edges", "method": {"name": "r²SCAN with spin–orbit coupling", "program": "dft", "known_error": "In our tests on 11 semiconductors with no atom heavier than tellurium, r²SCAN's split-off energies were typically 5% under the measured ones (in Carrier and Wei, arXiv:cond-mat/0403409), while its gaps are usually too narrow, and its spin splittings have had only one test against measurement (Sakano et al., arXiv:1205.3005)."}, "notes": ["The bands, and so the gap, were made self-consistent with spin–orbit coupling, with no atom moved.", "The crystal has an inversion, which with time reversal keeps every level twofold, so no band's spins are split.", "The remaining notes are on the crystal's structure and ground state.", "The gap in r²SCAN+rVV10 is typically 20 to 30% too narrow, by our tests."], "structure": {"cell": {"a": 3.746, "c": 16.481}, "sites": [["Al", "4f", "1/3", "2/3", 0.1718], ["Se", "4f", "1/3", "2/3", 0.6023]], "relaxed_in": "r²SCAN+rVV10", "starting_structure": "a calculated one from the Alexandria database"}, "values": {"r²SCAN_gap_without_the_coupling_eV": 1.47, "r²SCAN_gap_with_the_coupling_eV": 1.45, "valence_top_at": "Γ", "conduction_bottom_at": "M", "valence_spin_splitting_meV": 0, "valence_spin_splitting_coefficient_α_eV_Å": 0, "conduction_spin_splitting_meV": 0, "conduction_spin_splitting_coefficient_α_eV_Å": 0}, "ground_state": {"method": "r²SCAN+rVV10", "program": "dft", "energy_above_hull_meV_per_atom": 11, "magnetic_order": "none"}, "notes_on_the_results": {"notes": ["Without the coupling, neither edge is a threefold level that lies clear of the other bands, so no split-off energy is given."]}, "run_times": {"this_property": ["r²SCAN single point, 2 runs (8 atoms): 6 s (72 k-points) and 8 s (300 k-points) on 4 vCPUs (AMD EPYC).", "r²SCAN single point with band energies, 3 runs (8 atoms, 72 k-points): from 6 s (bands at 10 k-points) to 10 s (bands at 56 k-points) on 4 vCPUs (AMD EPYC), summing to 23 s.", "r²SCAN+SOC single point with band energies (8 atoms, 72 k-points, with a search for the band edges over many further k-points): 7 s on 16 vCPUs (AMD EPYC).", "Together these used 4.3 vCPU-minutes."]}}